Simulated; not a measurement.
{"formula": "Cs2Cd(SeO3)2", "space_group": "R-3m", "property": "dielectric response", "method": {"name": "r²SCAN perturbation theory, at 0 K", "program": "dft", "known_error": "In our tests against measurements, in r²SCAN, electronic permittivities of main-group and closed-shell compounds were typically 4% too high (65 crystals), and static ones under 20 were 4% off (85, mostly measured at room temperature)."}, "notes": ["The indices and the reflectance, at normal incidence, hold well below the gap and above the vibrations, and the polarisability is by Clausius and Mossotti's relation. A single permittivity is a mean over directions, and the single index and the reflectance follow from the mean electronic permittivity. The principal indices are listed lowest first, and the birefringence is their spread.", "Tensors have x along a and y in the plane of a and b, and a Born tensor is that of the atom at its site's listed position, with a row for each direction of the field.", "The listed frequencies are harmonic, at Γ and transverse, with each degenerate set given once. Stability away from Γ wasn't calculated.", "The remaining notes are on the crystal's structure and ground state.", "The gap in r²SCAN is typically 20 to 30% too narrow, by our tests."], "values": {"static_permittivity": 7.72, "electronic_permittivity": 3.15, "ionic_permittivity": 4.57, "refractive_index": 1.77, "principal_refractive_indices": [1.682, 1.819, 1.819], "birefringence": 0.138, "reflectance_below_the_gap": 0.078, "electronic_polarisability_Å3_per_formula_unit": 20.6, "static_permittivity_tensor": [[8.84, 0, 0], [0, 8.84, 0], [0, 0, 5.48]], "electronic_permittivity_tensor": [[3.31, 0, 0], [0, 3.31, 0], [0, 0, 2.83]], "born_charges_e": [{"site": "Cs", "mean": 1.4, "tensor": [[1.33, 0, 0], [0, 1.33, 0], [0, 0, 1.52]]}, {"site": "Cd", "mean": 2.59, "tensor": [[2.92, 0, 0], [0, 2.92, 0], [0, 0, 1.92]]}, {"site": "Se", "mean": 2.35, "tensor": [[3.05, 0, 0], [0, 3.05, 0], [0, 0, 0.97]]}, {"site": "O", "mean": -1.68, "tensor": [[-2.32, 0.65, 0.55], [0.65, -1.57, -0.32], [0.07, -0.04, -1.15]]}], "infrared_active_frequencies_cm-1": [66, 100, 128, 140, 211, 359, 455, 708, 793], "permittivity_that_each_adds": [0.89, 0.49, 1.1, 0.25, 1.16, 0.04, 0.12, 0.49, 0.02], "other_optical_frequencies_cm-1": [78, 80, 98, 109, 129, 140, 176, 344, 478, 697, 799], "highest_polar_longitudinal_frequency_cm-1": 801}, "structure": {"cell": {"a": 5.837, "c": 20.978}, "sites": [["Cs", "6c", 0, 0, 0.1993], ["Cd", "3a", 0, 0, 0], ["Se", "6c", 0, 0, 0.3694], ["O", "18h", 0.1527, 0.8473, 0.5962]], "relaxed_in": "r²SCAN", "starting_structure": "a measured one from the Crystallography Open Database"}, "ground_state": {"method": "r²SCAN", "program": "dft", "energy_above_hull_meV_per_atom": 0, "magnetic_order": "none"}, "notes_on_the_results": {"notes": ["Of the 4.57 that the ions add to the mean permittivity, 1.16 comes from the vibration at 211 cm⁻¹ (kinetic energy 89% O), 1.10 from that at 128 cm⁻¹ (53% Cd, 29% Se and 18% O) and 0.89 from that at 66 cm⁻¹ (57% Cs, 21% Cd and 14% Se). The polar vibrations' mean frequency, weighted by what each adds and taken over inverse squares, is 112 cm⁻¹.", "The lowest optical vibration's kinetic energy is 57% Cs, 21% Cd and 14% Se, and the highest one's 89% O and 11% Se.", "The structure's symmetry forbids piezoelectricity."]}, "run_times": {"this_property": ["r²SCAN DFPT Γ-point phonons, permittivity and Born charges with their ground state (11 atoms, 4×4×4 k-mesh, further k-points of its own for the field's response): 23 s on 16 vCPUs (AMD EPYC)."]}}